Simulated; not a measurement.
{"reaction": "CoI2 + SiH4 → CoHI + SiH3I", "what": "Exchange of I in cobalt diiodide with SiH4, giving the hydride and SiH3–I, in the gas", "about": "Each species is calculated as one uncharged molecule in vacuum, in its lowest form found, whatever its form in a real solid, liquid or vapour. Molecules are chosen to fill series, and some have never been made.", "series": ["Exchange of X in CoX2 with SiH4, giving the hydride and SiH3–X, in the gas", "Exchange of I in CoI2 with a co-reactant, in the gas"], "method": {"program": "The DFT code, in Gaussian basis sets, with all electrons and scalar relativity (X2C).", "structures": "Shapes, conformers and spins were searched with the learned potential OrbMol-v2. The lowest few of each spin were then relaxed in PBE0-D3(BJ), which also gave the harmonic vibrations. That used x2c-TZVPPall on C and H, and the energies' basis on other atoms.", "energies": "Single points on those structures, each with a search for lower electronic states, in x2c-TZVPPall (quadruple zeta from K on) with added diffuse functions, and with no counterpoise correction. Open shells are unrestricted, and so is a singlet where that lowers it. Each species has the spin that is lowest in ωB97M-V, which is the main method. ωB97M(2) is a double hybrid. Its second-order term can fail badly for a partly filled d shell, above all in the first row.", "CCSD(T)": "On restricted Hartree–Fock orbitals, in x2c-TZVPPall, plus MP2's change on going to x2c-QZVPPall with added diffuse functions. Hf to Hg instead have cc-pwCVTZ-PP and cc-pwCVQZ-PP, with core potentials. The valence is correlated, with any shells just under it, and the rest is frozen. It isn't extrapolated to a complete basis.", "thermal_terms": "An ideal gas at 1 bar, of rigid rotors with PBE0-D3(BJ)'s unscaled harmonic vibrations. The entropy of modes under about 100 cm⁻¹ is damped by Grimme's formula. Only one conformer counts, so entropies and free energies of floppy molecules are rough. All the methods share these terms, and the spin–orbit shift.", "charges_and_bond_orders": "Intrinsic charges and spin populations come from the DFT code's own form of intrinsic atomic orbitals, and bond orders are Wiberg–Mayer indices in similar orbitals.", "spin_orbit_coupling": "Its shift is that of self-consistent two-component PBE0, in a triple-zeta basis with spin–orbit core potentials on heavy atoms. A light degenerate radical has its first-order lowering instead, and a free F, Cl or Br atom has its hydride's shift plus that lowering (an atom's from the DFT code's built-in PBE atom)."}, "check_against_measurements": "This reaction counts as unchecked, as the check had too few cases like it. On 30 measured exchange enthalpies (nearly all the mean, per ligand, of replacing all of a centre's halides, methyls or hydrides with HF or water), ωB97M-V is off by a mean of 5 kJ/mol (11%), and passes the marks that were set beforehand.", "check_of_the_search": "Of 139 random reactions that were searched again, with 2.5 times the effort and other random starts, 0 of 263 species and 2 of 32 saddles came out over 4 kJ/mol lower. The largest fall in a barrier was 41 kJ/mol (13%). The reaction enthalpies moved by a mean of 0.1 kJ/mol (0.04%). That leaves out 1 whose repeat hadn't ended.", "doubts": ["CoHI has a degenerate ground state, whose spin–orbit lowering (about 11 kJ/mol to first order) is treated only roughly, and may be missed in part or wholly. Every method shares that error.", "Some of these results are doubtful; see the notes after them."], "products_less_reactants": {"enthalpy_at_298_K_kJ_per_mol": {"ωB97M-V": 101.5, "PBE0-D3(BJ)": 100.4, "r²SCAN-D4": 117.8, "ωB97M(2)": 115.4, "CCSD(T)": 104.1}, "agreement": "The 5 values agree on its sign. They span 17 kJ/mol, or 17% of ωB97M-V's.", "its_parts_kJ_per_mol": {"ωB97M-V electronic energy": 106.5, "spin–orbit shift": 0.7, "PBE0-D3(BJ) zero-point energy": -4.5, "heating to 298 K": -1.2}, "PBE0-D3(BJ)_entropy_at_298_K_J_per_mol_K": 33, "ωB97M-V_Gibbs_energy_at_1_bar_kJ_per_mol": {"298 K": 92, "500 K": 83, "700 K": 74}, "D3(BJ)_dispersion's_part_of_PBE0's_value_kJ_per_mol": -0.3}, "barrier": {"path": "One step, in the reactant's spin, in which one molecule of silane passes a hydrogen to the centre and takes the ligand, through a four-membered ring. No other mechanism was searched, and one may be faster. Oxidative addition followed by reductive elimination, a common path on a centre with d electrons to spare, wasn't searched.", "search": "It's the lowest found in 16 tries with the learned potential OrbMol-v2, refined in PBE0-D3(BJ). It was followed downhill to both sides in PBE0-D3(BJ) too.", "check_against_measurements": "This kind of step is unchecked, as the check had no such case. A check on 9 measured activation energies (of β-hydride elimination from alkyls of B, Al and Ga, and of the decay of SiH4, Si2H6 and GeH4) missed its marks, as only 5 gave a saddle in PBE0. With ωB97M-V added for such saddles, 9 of the same cases give one, and ωB97M-V is off by a mean of 10 kJ/mol (6.3%), and most on Si2H6, whose saddle lies under its products. Its changes between like molecules are 83% off, and too few are clear for a verdict.", "notes": ["In enthalpy the saddle lies below the separate products, so parting those takes more than this barrier."], "from_the_separate_reactants_to_the_saddle_without_tunnelling": {"enthalpy_at_298_K_kJ_per_mol": {"ωB97M-V": 81.7, "PBE0-D3(BJ)": 67.4, "r²SCAN-D4": 68.8, "ωB97M(2)": 85.5, "CCSD(T)": 79.4}, "agreement": "The 5 values agree on its sign. They span 18 kJ/mol, or 22% of ωB97M-V's.", "its_parts_kJ_per_mol": {"ωB97M-V electronic energy": 83.4, "spin–orbit shift": 0.6, "PBE0-D3(BJ) zero-point energy": 1.8, "heating to 298 K": -4.1}, "PBE0-D3(BJ)_entropy_at_298_K_J_per_mol_K": -116, "ωB97M-V_Gibbs_energy_at_1_bar_kJ_per_mol": {"298 K": 116, "500 K": 140, "700 K": 165}, "D3(BJ)_dispersion's_part_of_PBE0's_value_kJ_per_mol": -11.4}, "saddle_in_PBE0-D3(BJ)": {"imaginary_wavenumber_cm⁻¹": 126, "breaking": [{"bond": "Si–H", "length_Å": 1.802, "order": 0.4}, {"bond": "Co–I", "length_Å": 2.589, "order": 0.4}], "forming": [{"bond": "Co–H", "length_Å": 1.628, "order": 0.34}, {"bond": "I–Si", "length_Å": 2.683, "order": 0.65}], "moving_hydrogen's_intrinsic_charge_e": -0.35, "centre's_intrinsic_charge_e": 0.99, "atoms_Å": "Co 0.000 0.000 0.000; I 2.128 -1.100 0.433; I -2.495 -0.606 -0.335; Si -2.147 2.050 -0.487; H -0.437 1.554 -0.207; H -1.933 2.802 0.772; H -3.624 2.121 -0.704; H -1.574 2.614 -1.732"}}, "rates": {"method": "Transition-state theory for this one path, with no tunnelling or recrossing, for a free precursor molecule in 100 Pa of the co-reactant. It's capped where the step or its reverse would outrun the collisions of hard spheres 5 Å across. Oxidative addition followed by reductive elimination, a common path on a centre with d electrons to spare, wasn't searched. It's the forward rate alone, in the high-pressure limit, so a small molecule at a reactor's pressure can be far slower, and a surface far faster. The rates aren't checked against measurements, and an error of 10 kJ/mol changes one 8-fold at 300 °C. The methods share their entropies, whose error can be tenfold too, and isn't in the spread.", "200 °C": {"log10_of_the_rate_per_s": {"ωB97M-V": -5.2, "PBE0-D3(BJ)": -3.6, "r²SCAN-D4": -4.5, "ωB97M(2)": -5.6, "CCSD(T)": -4.9}, "spread_across_methods_in_powers_of_ten": 2.0, "in_ωB97M-V": {"set_by": "the saddle", "ΔH_kJ_per_mol": 81, "log10_of_the_prefactor_of_exp(−ΔH/RT)_per_s": 3.8}}, "300 °C": {"log10_of_the_rate_per_s": {"ωB97M-V": -3.5, "PBE0-D3(BJ)": -2.2, "r²SCAN-D4": -2.4, "ωB97M(2)": -3.9, "CCSD(T)": -3.3}, "spread_across_methods_in_powers_of_ten": 1.7, "in_ωB97M-V": {"set_by": "the saddle", "ΔH_kJ_per_mol": 81, "log10_of_the_prefactor_of_exp(−ΔH/RT)_per_s": 3.9}}, "400 °C": {"log10_of_the_rate_per_s": {"ωB97M-V": -2.4, "PBE0-D3(BJ)": -1.3, "r²SCAN-D4": -1.4, "ωB97M(2)": -2.7, "CCSD(T)": -2.2}, "spread_across_methods_in_powers_of_ten": 1.4, "in_ωB97M-V": {"set_by": "the saddle", "ΔH_kJ_per_mol": 81, "log10_of_the_prefactor_of_exp(−ΔH/RT)_per_s": 3.9}}}, "species": [{"species": "CoI2", "name": "cobalt diiodide", "formula": "CoI2", "spin": "quartet", "⟨S²⟩_in_ωB97M-V": 3.763, "spins_tried": ["doublet", "quartet"], "starts_relaxed": {"by the learned potential": 14, "by DFT, until clearly higher": 6}, "in_PBE0-D3(BJ)": {"bonds_to_the_centre": [{"ligand": "I", "count": 2, "distances_Å": {"Co–I": 2.408}, "bond_order": 0.79, "relaxed_force_constant_N_per_m": 177, "ligand's_intrinsic_charge_e": -0.49}], "angles_degrees": {"I–Co–I": [180]}, "centre's_charge_e": {"intrinsic": 0.98, "Bader": 0.85}, "centre's_intrinsic_spin_population": 2.7, "dipole_moment_D": 0.0, "highest_filled_level_eV": -7.9, "orbital_gap_eV": 4.06, "zero_point_energy_kJ_per_mol": 3.6, "entropy_at_298_K_J_per_mol_K": 321, "strongest_harmonic_infrared_bands_[cm⁻¹,km/mol]": [[350, 93]], "atoms_Å": "Co 0.000 0.000 0.000; I 2.252 -0.204 0.827; I -2.252 0.204 -0.826"}}, {"species": "SiH4", "name": "silane", "formula": "H4Si", "smiles": "[SiH4]", "spin": "singlet"}, {"species": "CoHI", "name": "hydridoiodocobalt", "formula": "HCoI", "spin": "quartet", "⟨S²⟩_in_ωB97M-V": 3.758, "spins_tried": ["doublet", "quartet"], "starts_relaxed": {"by the learned potential": 14, "by DFT, until clearly higher": 6}, "in_PBE0-D3(BJ)": {"bonds_to_the_centre": [{"ligand": "H", "count": 1, "distances_Å": {"Co–H": 1.56}, "bond_order": 0.65, "relaxed_force_constant_N_per_m": 204, "ligand's_intrinsic_charge_e": -0.44}, {"ligand": "I", "count": 1, "distances_Å": {"Co–I": 2.475}, "bond_order": 0.56, "relaxed_force_constant_N_per_m": 160, "ligand's_intrinsic_charge_e": -0.63}], "angles_degrees": {"H–Co–I": [180]}, "centre's_charge_e": {"intrinsic": 1.07, "Bader": 0.93}, "centre's_intrinsic_spin_population": 2.96, "dipole_moment_D": 1.49, "highest_filled_level_eV": -7.55, "orbital_gap_eV": 3.59, "zero_point_energy_kJ_per_mol": 14.3, "entropy_at_298_K_J_per_mol_K": 288, "strongest_harmonic_infrared_bands_[cm⁻¹,km/mol]": [[131, 280], [258, 21], [1872, 387]], "atoms_Å": "Co 0.000 0.000 0.000; H -1.123 0.626 0.883; I 1.774 -1.007 -1.402"}}, {"species": "SiH3I", "name": "iodosilane", "formula": "H3ISi", "spin": "singlet", "starts_relaxed": {"by the learned potential": 16, "by DFT, until clearly higher": 3}, "in_PBE0-D3(BJ)": {"bonds_to_the_centre": [{"ligand": "H", "count": 3, "distances_Å": {"Si–H": 1.48}, "bond_order": 0.94, "relaxed_force_constant_N_per_m": 289, "ligand's_intrinsic_charge_e": -0.11}, {"ligand": "I", "count": 1, "distances_Å": {"Si–I": 2.44}, "bond_order": 1.01, "relaxed_force_constant_N_per_m": 189, "ligand's_intrinsic_charge_e": -0.18}], "angles_degrees": {"H–Si–H": [110], "H–Si–I": [108]}, "centre's_charge_e": {"intrinsic": 0.5, "Bader": 2.59}, "dipole_moment_D": 1.17, "highest_filled_level_eV": -7.75, "orbital_gap_eV": 6.81, "zero_point_energy_kJ_per_mol": 66.1, "entropy_at_298_K_J_per_mol_K": 271, "strongest_harmonic_infrared_bands_[cm⁻¹,km/mol]": [[364, 26], [898, 351], [939, 84], [2236, 64], [2254, 135]], "atoms_Å": "Si 0.000 0.000 0.000; H -0.075 -1.368 -0.560; H -1.355 0.510 0.305; H 0.696 0.907 -0.940; I 1.277 -0.087 2.078"}}], "notes_on_the_results": {"doubts": ["CoI2 has a degenerate ground state, whose spin–orbit lowering (about 6 kJ/mol to first order) is treated only roughly, and may be missed in part or wholly. Every method shares that error."]}, "run_times": ["search over shapes, conformers and spins, with the learned potential OrbMol-v2, 4 runs (3 to 5 atoms): 9 to 14 s each on 4 vCPUs (AMD EPYC).", "PBE0-D3(BJ) relaxations and vibrations, in the DFT code, 4 runs (3 to 5 atoms): 10 to 2,510 s each on 4 vCPUs (AMD EPYC).", "single points in four functionals, with PBE0's charges and bond orders, in the DFT code, 5 runs (3 to 8 atoms): 12 to 446 s each on 4 vCPUs (AMD EPYC).", "PBE0 single points without and with spin–orbit coupling, in the DFT code, 5 runs (3 to 8 atoms): 2 to 187 s each on 4 vCPUs (AMD EPYC).", "CCSD(T) in a triple-zeta basis, and MP2 in a quadruple-zeta one, in the DFT code, 3 runs (3 to 5 atoms): 5 to 264 s each on 8 vCPUs (AMD EPYC, Intel Xeon).", "CCSD(T) in a triple-zeta basis, and MP2 in a quadruple-zeta one, in the DFT code (5 atoms): 5 s on 4 vCPUs (AMD EPYC).", "search for the saddle point, with the learned potential OrbMol-v2 (8 atoms): 96 s on 4 vCPUs (AMD EPYC).", "PBE0-D3(BJ) saddle search and vibrations, in the DFT code (8 atoms): 2,994 s on 4 vCPUs (AMD EPYC).", "CCSD(T) in a triple-zeta basis, and MP2 in a quadruple-zeta one, in the DFT code (8 atoms): 1,351 s on 16 vCPUs (AMD EPYC)."]}